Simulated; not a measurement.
{"formula": "La3Al9Ge2", "space_group": "Immm", "property": "orbital make-up of the electronic states", "method": {"name": "r²SCAN, with Löwdin's projections of the states", "program": "our DFT code", "known_error": "In our tests on 61 crystals, our DFT code and VASP agreed within 0.05 eV on a centre and 1 point on a share nine times in ten, but another choice of orbitals often changes a share by 10 to 60% of itself, and typically moves a centre by 0.1 eV, or by 0.3 for an early metal's d and 0.7 for a metal's p."}, "notes": ["Our DFT code projects the states on free atoms' orbitals, made orthogonal by Löwdin's method, and our own script averages over energy, so counts and shares are approximate.", "A shell's centre is the mean energy of the middle 80% of its filled states, over all its element's atoms, and its marks are the means around their 10% and 90% points. Its count includes its share of the bonds, so a formally empty shell has one too.", "Energies are from the Fermi level, and states are counted down to −12 eV, or −17 for La 5d, Al 3p, Ge 4s and Ge 4p. A shell may have gaps between its marks, so its centre is a mean and needn't be a level. Weight in a distant band can pull a mark far out, and the centre too.", "Densities of states are of both spins, and are converged to about 5%, except beside narrow peaks and in dips. Those at the Fermi level are averaged over about 0.1 eV, so beside a steep edge they take in its tail.", "The rest of the states lies in shells that aren't named, such as most elements' outer s, or in no orbital, as between the atoms. Most metals' empty p shells aren't projected on, so their neighbours' counts and shares take in part of that weight.", "The d shell of La is wide enough to take in part of the neighbours' states, so its weight in the filled states and at the Fermi level can be too high.", "The f shell of La is empty in the free atom, so its count is mixed in from other states, and its weight in the filled states and at the Fermi level depends much on the projection."], "values": {"filled_shells": {"La 5d": {"electrons_per_atom": 2.4, "centre_eV": -2.62, "lower_mark_eV": -6.6, "upper_mark_eV": -0.6}, "La 4f": {"electrons_per_atom": 0.2, "centre_eV": -1.49, "lower_mark_eV": -4.5, "upper_mark_eV": -0.2}, "Al 3p": {"electrons_per_atom": 2.0, "centre_eV": -3.37, "lower_mark_eV": -7.8, "upper_mark_eV": -0.9}, "Ge 4s": {"electrons_per_atom": 1.4, "centre_eV": -8.44, "lower_mark_eV": -10.6, "upper_mark_eV": -1.9}, "Ge 4p": {"electrons_per_atom": 2.7, "centre_eV": -3.75, "lower_mark_eV": -7.1, "upper_mark_eV": -1.2}}, "states_at_the_fermi_level_per_eV_per_atom": 0.38, "mean_states_per_eV_per_atom_in_ranges_from_the_fermi_level": {"−1.5 to 0 eV": 0.37, "−0.3 to 0 eV": 0.34, "0 to 0.3 eV": 0.39, "0 to 1.5 eV": 0.63}, "shares_at_the_fermi_level_percent": {"Al 3p": 37, "La 5d": 28, "Ge 4p": 9, "La 4f": 8, "Ge 4s": 4, "the rest": 15}, "states_at_the_fermi_level_per_eV_per_atom_of_its_element": {"La 5d": 0.5, "La 4f": 0.14, "Al 3p": 0.22, "Ge 4s": 0.099, "Ge 4p": 0.24}}, "structure": {"cell": {"a": 4.542, "b": 9.923, "c": 13.128}, "sites": [["La", "2a", 0, 0, 0], ["La", "4i", 0, 0, 0.3179], ["Al", "2d", 0.5, 0, 0.5], ["Al", "8l", 0, 0.2714, 0.1396], ["Al", "8l", 0, 0.366, 0.334], ["Ge", "4h", 0, 0.222, 0.5]], "relaxed_in": "r²SCAN", "starting_structure": "a calculated one from the Alexandria database"}, "ground_state": {"method": "r²SCAN", "program": "our DFT code", "energy_above_hull_meV_per_atom": 109, "magnetic_order": "none"}, "notes_on_the_results": {"notes": ["Within 1.5 eV of the Fermi level the density of states, per eV and atom and averaged over about 0.1 eV, is highest (0.87) at the upper end of that range. Within 1.5 eV of the Fermi level it is lowest (0.30) at −0.25 eV."]}, "run_times": {"this_property": ["Our DFT code, r²SCAN single point with density of states (14 atoms, 9×9×9 k-mesh, 16×16×16 k-mesh for the density of states): 80 s on 16 vCPUs (AMD EPYC)."]}}